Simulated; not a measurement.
{"formula": "Zr11Co4Al9", "space_group": "Cmmm", "property": "magnetic ordering temperature, exchange couplings and magnons", "method": {"name": "r²SCAN linear response, with a classical Monte Carlo", "program": "The DFT code and UppASD 6.0.2"}, "notes": ["The spins are turned slightly, with all the electrons free to relax, and the energy is mapped on E = −Σ J e·e over pairs of unit vectors, so a positive J favours parallel spins.", "The response is on a k-mesh of 240 points, with 252 empty bands and a smearing of 0.1 eV.", "The Curie–Weiss temperature is much rougher than an ordering temperature, and can have the wrong sign where couplings compete.", "A coupling's neighbours are the number of such pairs that an atom of its first site has, on average.", "The remaining notes are on the crystal's structure and ground state.", "r²SCAN puts the magnetic metals Cr, Fe and Co too low in energy beside many of their compounds, so one that has been made can seem unstable, most of all where that element is among its competing phases.", "r²SCAN can give a metal moments that are too large, or that the real one lacks, and can choose the wrong order."], "caution": "Some of these results are doubtful; see the notes after them.", "values": {"neel_temperature_K": 194, "mean_field_temperature_K": 391, "curie_weiss_temperature_K": 111, "model_keeps_the_order": true, "magnon_bandwidth_meV": 295, "fastest_magnon_speed_km_per_s": 70, "slowest_magnon_speed_km_per_s": 17, "mean_spins_within_spheres_μB": {"Co": 0.97}, "chief_couplings": [{"pair": "Co–Co", "distance_Å": 3.23, "neighbours": 2, "spins": "parallel", "J_meV": 24.4}, {"pair": "Co–Co", "distance_Å": 4.12, "neighbours": 1, "spins": "opposed", "J_meV": -9.0}, {"pair": "Co–Co", "distance_Å": 4.15, "neighbours": 1, "spins": "opposed", "J_meV": -8.7}, {"pair": "Co–Co", "distance_Å": 5.23, "neighbours": 2, "spins": "opposed", "J_meV": -5.2}, {"pair": "Co–Co", "distance_Å": 5.26, "neighbours": 2, "spins": "opposed", "J_meV": -4.5}, {"pair": "Co–Co", "distance_Å": 6.45, "neighbours": 2, "spins": "parallel", "J_meV": 9.6}, {"pair": "Co–Co", "distance_Å": 6.45, "neighbours": 1, "spins": "parallel", "J_meV": -1.8}]}, "structure": {"cell": {"a": 13.315, "b": 20.121, "c": 3.227}, "sites": [["Zr", "2a", 0, 0, 0], ["Zr", "4g", 0.3131, 0, 0], ["Zr", "4i", 0, 0.1586, 0], ["Zr", "4i", 0, 0.3766, 0], ["Zr", "8p", 0.2369, 0.1738, 0], ["Co", "8q", 0.1558, 0.3977, 0.5], ["Al", "2c", 0.5, 0, 0.5], ["Al", "8q", 0.1024, 0.2663, 0.5], ["Al", "8q", 0.1483, 0.0702, 0.5]], "relaxed_in": "r²SCAN", "starting_structure": "a calculated one from the Alexandria database"}, "ground_state": {"method": "r²SCAN", "program": "dft", "energy_above_hull_meV_per_atom": 30, "magnetic_order": "antiferromagnetic"}, "notes_on_the_results": {"notes": ["In this calculation it is a metal.", "All of one atom's couplings add up to: Co +101 meV. In such a sum each counts as positive where it favours this order. The model fades them out between 7 and 14 Å, and each sum is of the faded ones, though the chief couplings are given whole. In the model, parallel spins lie 36 meV per spin above this order, with the structure held.", "In the model this order is stable against every small turn, so no spiral, canting or other order lies lower.", "Moments this small change their size as they turn, which the model leaves out, so the temperatures may be wrong by a factor of two or more.", "The magnons are from linear spin-wave theory without anisotropy. The higher magnons would be broadened by the electrons' spin flips. The model holds these small moments at a fixed size, so its magnons may be far off.", "The remaining notes are on the crystal's structure and ground state.", "Against the structure on which the magnetic orders were first compared, the lowest one's relaxation shifts atoms by up to 0.04 Å."]}, "run_times": {"this_property": ["r²SCAN single point (24 atoms, 40 k-points, spin-polarised, light settings): 19 s on 16 vCPUs (Intel Xeon).", "r²SCAN single point with exchange couplings (24 atoms, 240 k-points, spin-polarised): 1.7 h on 32 vCPUs (Intel Xeon).", "UppASD, classical Heisenberg Monte Carlo temperature scan with the model's ground state and spin waves (4 spins and 222 couplings per cell, supercells of some thousands of spins): 26 s on 16 vCPUs (AMD EPYC).", "Together these used 54 vCPU-hours."]}}